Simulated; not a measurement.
{"formula": "C18H38N4O7", "space_group": "C2", "property": "refractive index and optical absorption", "method": {"name": "r²SCAN+rVV10 by independent particles, moved to HSE06's gap, without excitons, local fields, phonons or spin–orbit coupling", "program": "dft", "known_error": "In our tests on three crystals of molecules or rare-gas atoms the refractive index was 6 to 9% too high, partly because their relaxed cells are denser than the measured ones."}, "notes": ["The onsets rest on HSE06's gap, which is too narrow in such crystals, and leave out excitons, which lower a real edge and so take back much of that error, or reverse it. In our two tests, that gap lay 0.3 and 0.4 eV above the measured edge of absorption.", "Coordinates of k are in the reciprocal axes of the conventional cell.", "The remaining notes are on the crystal's structure and ground state.", "In a crystal of molecules, the gap in r²SCAN+rVV10 was typically 35 to 45% narrower than by G₀W₀ in our tests."], "values": {"refractive_index_at_long_wavelengths": 1.57, "electronic_permittivity": 2.46, "refractive_index_at_589_nm": 1.58, "refractive_index_at_589_nm_by_polarisation": {"along b": 1.56, "at 26° from a": 1.57, "at 23° from c": 1.61}, "birefringence_at_long_wavelengths": 0.047, "birefringence_at_589_nm": 0.048, "abbe_number": 61, "onset_of_direct_absorption_at_1_per_μm_eV": 6.49, "onset_above_band_gap_eV": 0.13, "onset_of_direct_absorption_at_10_per_μm_eV": 6.51, "direct_absorption_at_589_nm_per_μm": 0, "efficiency_of_an_ideal_solar_cell_0.5_μm_thick_by_direct_absorption_percent": 0.0}, "structure": {"cell": {"a": 31.916, "b": 6.183, "c": 5.53, "beta": 92.79}, "sites": [["C", "4c", 0.0416, 0, 0.794], ["C", "4c", 0.0782, 0.1434, 0.7308], ["C", "4c", 0.0986, 0.0655, 0.5026], ["C", "4c", 0.1016, 0.6802, 0.1697], ["C", "4c", 0.1379, 0.7708, 0.3324], ["C", "4c", 0.1665, 0.5887, 0.4325], ["C", "4c", 0.1848, 0.4352, 0.2484], ["C", "4c", 0.2099, 0.2588, 0.3835], ["C", "4c", 0.2125, 0.5522, 0.0737], ["H", "4c", 0.022, 0.5682, 0.082], ["H", "4c", 0.0147, 0.0251, 0.6674], ["H", "4c", 0.0327, 0.0383, 0.9765], ["H", "4c", 0.0346, 0.3923, 0.7625], ["H", "4c", 0.0505, 0.8306, 0.7883], ["H", "4c", 0.0631, 0.4085, 0.5087], ["H", "4c", 0.0833, 0.481, 0.7888], ["H", "4c", 0.1012, 0.1444, 0.8839], ["H", "4c", 0.1232, 0.8149, 0.6999], ["H", "4c", 0.1489, 0.4939, 0.5608], ["H", "4c", 0.1556, 0.8798, 0.2197], ["H", "4c", 0.1587, 0.3586, 0.1446], ["H", "4c", 0.1923, 0.6649, 0.5394], ["H", "4c", 0.1907, 0.1715, 0.5103], ["H", "4c", 0.1958, 0.6815, 0.9759], ["H", "4c", 0.2222, 0.1415, 0.2574], ["H", "4c", 0.2239, 0.4396, 0.9396], ["H", "4c", 0.2366, 0.3297, 0.4866], ["H", "4c", 0.2399, 0.6217, 0.1717], ["O", "2a", 0, 0.4785, 0], ["O", "4c", 0.0667, 0.6478, 0.2559], ["O", "4c", 0.0919, 0.1574, 0.3069], ["O", "4c", 0.1112, 0.641, 0.9541], ["N", "4c", 0.0636, 0.3692, 0.6904], ["N", "4c", 0.1231, 0.8912, 0.5359]], "relaxed_in": "r²SCAN+rVV10", "starting_structure": "a measured one from the Crystallography Open Database"}, "ground_state": {"method": "r²SCAN+rVV10", "program": "dft", "energy_above_hull_meV_per_atom": 85, "magnetic_order": "none"}, "notes_on_the_results": {"notes": ["Every transition is moved up by 1.19 eV, which makes the least direct gap 6.49 eV, as in HSE06. The band gap in HSE06 is 6.36 eV, and without phonons nothing is absorbed between the two.", "The transition across r²SCAN+rVV10's least direct gap, at a point near k = (0.57, 0.02, −0.36), is weak: its Kane energy 2|p|²/m is 0.41 eV, as a mean over polarisations. The first transition at that point whose mean Kane energy is 1 eV or more lies 1.33 eV higher. But absorption is strong just above that gap, so the transition across the least direct gap doesn't describe the edge.", "The polarisations' onsets lie close together: their spread, from where one reaches 1 per μm to where all do, is 0.02 eV.", "Up to 13 eV, the mean ε₂, smoothed by 0.1 eV, has peaks of 0.87 at 6.6 eV, 1.6 at 7.8 eV and 1.5 at 9.4 eV.", "The remaining notes are on the crystal's structure and ground state.", "Its volume ends 7% smaller than in the measured structure from which it began. The calculation leaves out thermal and zero-point expansion."]}, "run_times": {"this_property": ["HSE06 single point with band energies (67 atoms, 12 k-points, bands at 6 k-points): 39 s on 16 vCPUs (Intel Xeon).", "r²SCAN+rVV10 single point with independent-particle optics (67 atoms, 30 k-points, 231 bands, k·p interpolation between the k-points): 56 s on 16 vCPUs (Intel Xeon).", "r²SCAN+rVV10 single point with independent-particle optics (67 atoms, 30 k-points, 1 k-point for the optics, 102 empty bands): 37 s on 16 vCPUs (Intel Xeon).", "Together these used 35 vCPU-minutes."]}}